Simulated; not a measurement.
{"step": "Sc(CH3)I2* + H* → ScI2* + CH4*", "face": "Al₃Sc(111)", "about": "Part of a network of reactions for the thermal atomic layer deposition of Al3Sc on itself. The slab was cut from the crystal at rev-vdW-DF2's lattice (a = 4.094 Å), and is 7.3 Å thick, with its lowest 50% of atoms held and Al and Sc outermost. In rev-vdW-DF2 it had the lowest surface energy of 9 endings of 5 low-index faces that aren't polar, each in its smallest cell, at chemical potentials midway between those of the film's equilibria with its two neighbouring solids. In rev-vdW-DF2's tests of this slab with Cl, CO and an adatom, a finer k-mesh than the energies' moved an energy of adsorption by up to 0.03 eV (2.3%), a wider cell (where the site was the same) by 0.04 eV (2.8%), and more held layers by 0.11 eV (7.6%), where the percentages are of those energies' mean size.", "method": "Plane-wave PAW DFT in our DFT code. rev-vdW-DF2 made the structures and vibrations, from starts that learned potentials proposed, and r²SCAN+rVV10, optB88-vdW and RPBE are single points on those structures. optB88-vdW is close kin to rev-vdW-DF2, so their agreement shows little, and RPBE has no dispersion, so it binds large fragments too weakly. A star marks what is adsorbed. Each fragment is alone in its cell on a clean face, where a film that grows is crowded and rough. Energies are electronic, with no zero-point energy unless they say so. The slab is Al48Sc16, with its lowest 32 atoms held, in a cell of 1.16 nm² by 25 Å, with a dipole correction. Its k-mesh is 2×2 shifted for structures and 3×3 shifted for energies, which are extrapolated from a Gaussian smearing of 0.2 eV. Each energy had a search for lower electronic states. rev-vdW-DF2's also tested for a magnet, and the other methods have spin only where it found one. Wavenumbers are with the slab held still, so by the reduced mass the stretch of a bond to one of its atoms is too low, by up to about half where that atom is much the lighter. Reactants and products are each at their lowest found, and apart, from runs that aren't among those timed here. Atoms count as bonded within 1.22 times the sum of their covalent radii plus 0.1 Å, and hollows of different stacking aren't told apart.", "search": "The learned potential PET-MAD began 18 scans and 40 guesses with the bonds half made, and refined the lowest, which it also tried at 24 other places. Another learned potential climbed from 32 copies of the lowest tops. DFT tried 2 of the lowest paths, and a lower one may exist. Moves between sites and conformers are taken to be faster than the step. One calculator jumped between all these structures, which is the likely cause of any warning on its trajectory's energy.", "known_errors": ["Against 15 barriers of small molecules on Ru, Rh, Ir and NiAl, derived from measurements (three are those of functionals that match molecular beams, one of them RPBE), the mean absolute error was 0.41 eV (46% of the mean size) in rev-vdW-DF2, 0.50 (55%) in r²SCAN+rVV10, 0.35 (39%) in optB88-vdW and 0.16 (18%) in RPBE. On average rev-vdW-DF2 put the 7 from the gas 0.56 eV (77%) too low, the 5 splittings on the surface 0.29 eV (31%) too low and the 3 recombinations 0.28 eV (22%) too high. In rev-vdW-DF2, 29 differences between them of over 0.2 eV (0.87 on average) were 58% off, and 86% had the right sign. So rev-vdW-DF2 missed our pass mark (0.2 eV and 25%, with differences under 50% off and 85% right in sign). RPBE met it. Trends between faces are barely tested. No measured case had a halogen, a precursor or a large ligand, or was on Mo or a silicide.", "In all 26 whole reactions that were checked against tabulated enthalpies (of metal halides, carbonyls and RuO₄), all four methods put the way from the gaseous precursor to the film too far uphill, by a mean 1.6 to 1.9 eV a molecule (47% to 57% of the mean size). Their spread doesn't show this error, and how it's shared among the steps is unknown.", "A random 162 steps were searched again on PET-MAD alone, about three times as hard and from another seed. In rev-vdW-DF2 its top was over 0.1 eV lower (about 14% of a typical barrier) in 24, and that much higher in 11. Only 10 of the lower ones were converged saddles that lead to the products, and those were at most 0.5 eV lower.", "As a test of the program alone, VASP made r²SCAN+rVV10 single points on the same structures for 1099 steps of smaller fragments without spin. Its barriers differed from our DFT code's by a mean 0.004 eV (0.6% of their mean size), and by at most 0.03."], "outcome": "The top is a saddle that was converged on DFT's forces, with a negative curvature along its mode. DFT relaxations from its two sides gave the structures before and after it. Those could stop at 0.05 eV/Å, so either may be a shelf and no true minimum. It's the highest point of a path of several stages, not all of which DFT followed.", "top_above_the_reactants_eV": {"rev-vdW-DF2": 0.82, "r²SCAN+rVV10": 0.89, "optB88-vdW": 0.88, "RPBE": 0.77, "range": "0.12 eV, 14% of their mean size (0.07 eV without RPBE)"}, "reaction_energy_eV": {"rev-vdW-DF2": 0.15, "r²SCAN+rVV10": 0.18, "optB88-vdW": 0.18, "RPBE": -0.17, "range": "0.35 eV, 206% of their mean size (0.03 eV without RPBE)", "signs": "differ, but only by RPBE's"}, "rates": {"about": "By transition-state theory, at kT/h over the highest in free energy of the top and the two sides, with no tunnelling, diffusion or count of equivalent paths. Where two fragments meet, a constant is per site, and is to be multiplied by both coverages. The adsorbate's atoms vibrate harmonically on a rigid slab, with imaginary modes and those under 50 cm⁻¹ raised to that, which understates the entropy of what is loosely bound.", "°C": [200, 300, 400], "forward": {"rev-vdW-DF2_zero_point_change_to_the_top_eV": -0.01, "rev-vdW-DF2_prefactor_over_the_top_at_300_°C_per_s": "1.1e+13", "log10_rate_constant_per_s": {"rev-vdW-DF2": [4.3, 5.9, 7.0], "r²SCAN+rVV10": [3.6, 5.2, 6.4], "optB88-vdW": [3.7, 5.4, 6.5], "RPBE": [4.9, 6.3, 7.4], "range": [1.3, 1.1, 1.0], "range_without_RPBE": [0.7, 0.7, 0.6]}}, "backward": {"rev-vdW-DF2_zero_point_change_to_the_top_eV": -0.16, "rev-vdW-DF2_prefactor_over_the_top_at_300_°C_per_s": "8.3e+10", "log10_rate_constant_per_s": {"rev-vdW-DF2": [5.5, 6.4, 7.1], "r²SCAN+rVV10": [5.1, 6.1, 6.8], "optB88-vdW": [5.2, 6.2, 6.9], "RPBE": [2.6, 4.1, 5.1], "range": [2.9, 2.3, 2.0], "range_without_RPBE": [0.4, 0.3, 0.3]}}}, "in_rev-vdW-DF2": {"apart": {"Sc(CH3)I2*": "Sc to 3 Al and 1 Sc; C to 1 Sc; I to 1 Sc (×2)", "H*": "H to 2 Al and 1 Sc", "ScI2*": "Sc to 3 Al; I to 1 Sc (×2)", "CH4*": "no bond to the slab"}, "along_the_path": {"before": {"eV_against_the_top_on_the_structures_mesh": -0.51, "parting_Sc1–C2_Å": 2.25, "forming_C2–H8_Å": 2.49, "bonded": "Sc to 3 Al and 1 Sc; C to 1 Sc; I to 1 Sc (×2); H to 1 Al and 1 Sc"}, "top": {"eV_against_the_top_on_the_structures_mesh": 0.0, "parting_Sc1–C2_Å": 2.32, "forming_C2–H8_Å": 1.6, "bonded": "Sc to 3 Al; I to 1 Sc (×2); H to 1 Al and 1 Sc"}, "after": {"eV_against_the_top_on_the_structures_mesh": -0.82, "parting_Sc1–C2_Å": 2.67, "forming_C2–H8_Å": 1.11, "bonded": "Sc to 3 Al; I to 1 Sc (×2)"}}, "at_the_top": {"bonds_to_the_slab_Å": {"Sc1–Al(s)": [2.82, 2.87, 2.91], "I6–Sc(s)": [3.01], "I7–Sc(s)": [3.01], "H8–Al(s)": [2.0], "H8–Sc(s)": [2.17]}, "own_bonds_Å": {"Sc1–C2": 2.32, "C2–H3": 1.11, "C2–H4": 1.11, "C2–H5": 1.1, "Sc1–I6": 2.85, "Sc1–I7": 2.87, "Sc1–H8": 1.99}, "bader_charge_e": -0.65, "bader_charges_e": {"Sc1": 1.46, "C2": -0.39, "H3": 0.0, "H4": -0.01, "H5": 0.03, "I6": -0.64, "I7": -0.65, "H8": -0.46}, "work_function_eV": {"clean": 4.43, "with_it": 4.37}, "d_band_centre_of_the_bonded_atoms_when_clean_eV": 1.95, "largest_move_of_a_slab_atom_Å": 0.24, "wavenumbers_cm-1": "1005i 20 24 48 60 72 80 109 134 187 206 223 236 352 501 637 866 1159 1292 1369 1403 2844 2908 2987", "structure_Å": "Sc1 0.00 0.00 2.08; C2 -1.81 1.27 2.77; H3 -2.09 0.34 3.31; H4 -2.77 1.75 2.48; H5 -1.29 1.97 3.43; I6 2.35 1.36 2.94; I7 -0.07 -2.73 2.94; H8 -1.07 1.53 1.38; Al(s) 0.11 1.62 -0.23; Al(s) 1.54 -0.91 -0.22; Al(s) -1.39 -0.97 -0.23; Sc(s) 2.97 1.56 0.00; Sc(s) 0.11 -3.40 0.00; Sc(s) -2.71 1.55 -0.05"}}, "run_times": ["a search for a fragment's poses with the learned potential PET-MAD (71 atoms): 546 s on 16 vCPUs (AMD EPYC).", "a search for a step's saddles with the learned potential PET-MAD (72 atoms): 1,545 s on 16 vCPUs (AMD EPYC).", "rev-vdW-DF2 search for a saddle and its ends in our DFT code, with the learned potential PET-MAD choosing the steps (72 atoms): 665 s on 16 vCPUs (AMD EPYC).", "rev-vdW-DF2 relaxation of a slab in our DFT code (64 atoms): 17 s on 16 vCPUs (AMD EPYC).", "rev-vdW-DF2 single point on a slab in our DFT code, with a search for lower electronic states, 3 runs (64 to 72 atoms): 14 to 240 s each on 16 vCPUs (AMD EPYC).", "r²SCAN+rVV10 single point on a slab in our DFT code, with a search for lower electronic states, 2 runs (64 to 72 atoms): 59 to 129 s each on 16 vCPUs (AMD EPYC).", "optB88-vdW single point on a slab in our DFT code, with a search for lower electronic states, 2 runs (64 to 72 atoms): 23 to 29 s each on 16 vCPUs (AMD EPYC).", "RPBE single point on a slab in our DFT code, with a search for lower electronic states, 2 runs (64 to 72 atoms): 12 to 32 s each on 16 vCPUs (AMD EPYC).", "searches for saddles and their ends with a learned potential, and not DFT (72 atoms): 8 s on one shared H100.", "rev-vdW-DF2 force constants of an adsorbate by finite differences in our DFT code, 2 runs (72 atoms): 277 to 329 s each on 16 vCPUs (AMD EPYC, Intel Xeon)."]}